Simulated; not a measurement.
{"material": "amorphous SiO₂/largely crystalline HfO₂ with an oxide layer of 50% Ca and 50% Ce, at 10.9×10¹⁴ cations/cm²", "family": "thinner and thicker dipole layers between amorphous silica and largely crystalline hafnia", "design": {"dopant": "Ca", "codopant": "Ce", "share": 50, "cations": 12}, "added_cations_1e14_per_cm2": {"Ca": 5.44, "Ce": 5.44}, "method": "Learned potentials made this structure. NEP89 quenched the two films, and PET-MAD relaxed them, and then, with every mass set to 25 u, melted the middle of the stack at 5000 K, held it at 3200 K for 4.5 ps, cooled it to 1400 K in 9 ps and then to 100 K, and relaxed it. r²SCAN at 500 eV (PAW, Γ point, dipole correction) then relaxed it for up to 12 steps, towards 0.12 eV/Å. Atoms tagged 0 stayed where the potentials put them, and those tagged 2 moved as one body. The undoped stacks' and crystalline oxides' values were calculated beforehand in the DFT code, with the same PAW files. A threshold shift is the vacuum step of a blank, which is the same stack with a layer of HfO₂, less this stack's. The blank's layer has as many cations as this one. What HSE06 adds to the blank is taken from a blank with eight. No cell was tested for whether bonds still join the silica to the hafnia.", "check_against_measurements": "At this dose the method failed its check. With La, Al and Y, mean shifts from the blank were 0.37 V off, where predicting no shift gives 0.29, though the three came out in the measured order. From the stack with no layer, which wasn't the check's zero, they were 0.20 V off. The measured values were interpolated or scaled from other doses, and the other elements and quantities are unchecked at this one. No measured shift was compared for Ca. No measured shift was compared for Ce.", "limits": "There is no silicon channel, gate metal or fixed charge, and the layer was put at the interface by hand. The potentials have no explicit long-range electrostatics. PET-MAD's energies favour large dipoles more than r²SCAN's do, so it probably exaggerates differences between layers. The slab's free faces can set its gap. The melt's height is fixed by an assumed volume for each oxide, which the added thickness mostly repeats.", "note": "This is one small glass. Its step scatters from glass to glass by 0.6 to 1.2 V, depending on the layer, so only the mean of many is a prediction. A state's shares are as the DFT code divides it among the atoms, and another division would give other shares.", "zero_of_the_shifts": "The blank only adds HfO₂ to HfO₂, which should shift nothing, yet its vacuum step lies 0.41 ± 0.05 V from that of the stack with no layer, for an unknown cause. So the zero of these shifts is unsure by about that much, and those from the blank were mostly more negative than the measured ones.", "threshold_shift_of_all_cells_V": {"mean": -0.842, "standard_error": 0.06, "cells": 122, "mean_from_the_stack_with_no_layer": -0.416}, "r2SCAN": {"vacuum_step_hafnia_less_silica_eV": 0.139, "slab_gap_eV": 0.298, "highest_filled_state_shares": {"O": 0.95, "Si": 0.0, "Hf": 0.04, "Ca": 0.0, "Ce": 0.0}, "lowest_empty_state_shares": {"O": 0.03, "Si": 0.0, "Hf": 0.0, "Ca": 0.0, "Ce": 0.97}, "threshold_shift_V": -2.184, "largest_force_left_eV_per_angstrom": 0.301, "dopants": {"Ca": {"effective_coordination_number": 5.66, "oxygen_bond_angstrom": 2.374, "share_of_its_oxygens_on_Si": 0.29, "share_of_its_oxygens_on_Hf": 0.5}, "Ce": {"effective_coordination_number": 4.35, "oxygen_bond_angstrom": 2.196, "share_of_its_oxygens_on_Si": 0.52, "share_of_its_oxygens_on_Hf": 0.17}}, "Si_O_Si_bridges": 42, "oxygens_on_one_Si": 12, "O_O_bonds": 0}, "structure_from_the_learned_potentials": {"cell_angstrom": [10.5, 10.5, 30.0], "elements": "O O O O Si O O Si O O O Si O O Si O O Si O O O O O O O O O O Si O Si O Si O O Si O Si O O O O Si O Si O O Si O O Si Si Si O O Si O O O O O Si Si O Si Si O Si Si Si O O O O O O O O O O Hf Hf Hf Hf Hf O Hf O O Hf Hf O O O O O O O O Hf O O O Hf Hf O Hf O O Hf Hf O Hf O O Hf O O O O O O Hf O O Hf Hf Hf O O Hf Hf Hf O Hf O O O O O O O O O O O Ca O Ce O O Ca O O O O Ca Ca Ca O O O Ca O O Ce O Ce Ce O Ce O O Ce", "tags": "010000101011000010001100101101100111011101101010101010001111111000110110212121212221211122121222221122121221111222212111122112112111222211111221111111111111111111111111111111", "positions_angstrom": [[1.927, 1.31, 7.531], [1.004, 9.463, 11.911], [3.949, 4.829, 5.76], [0.362, 1.265, 5.41], [1.901, 1.433, 5.898], [4.692, 8.739, 5.276], [3.975, 6.029, 10.935], [2.369, 4.428, 5.89], [8.734, 5.343, 11.23], [0.579, 6.617, 7.334], [2.361, 8.097, 10.1], [5.282, 5.259, 11.559], [9.398, 4.539, 7.111], [5.057, 4.369, 7.961], [8.849, 8.543, 5.956], [2.846, 0.21, 5.384], [9.696, 1.154, 11.38], [0.757, 1.27, 8.648], [10.086, 7.746, 5.235], [2.122, 8.178, 5.755], [7.116, 1.491, 10.586], [9.602, 7.715, 15.724], [7.41, 8.107, 5.323], [7.438, 3.297, 8.336], [5.023, 2.405, 9.556], [5.612, 6.641, 6.57], [4.837, 7.919, 9.409], [4.128, 8.362, 12.051], [5.364, 5.053, 6.53], [0.691, 6.177, 11.781], [0.489, 2.147, 11.321], [6.166, 9.104, 7.394], [8.04, 3.655, 6.859], [0.099, 3.66, 11.839], [0.134, 5.052, 9.447], [8.851, 8.441, 9.144], [9.86, 1.13, 7.843], [8.807, 6.377, 15.203], [8.592, 7.753, 12.416], [0.81, 2.425, 9.748], [2.357, 2.89, 5.337], [8.451, 9.94, 9.665], [7.936, 6.739, 11.351], [6.804, 4.389, 6.049], [10.3, 5.062, 11.017], [1.598, 4.3, 7.346], [7.77, 10.232, 12.309], [5.981, 8.136, 6.086], [5.239, 10.404, 9.516], [1.528, 5.65, 5.135], [5.508, 1.165, 10.472], [9.491, 1.085, 6.256], [5.975, 3.622, 9.061], [8.904, 10.156, 5.804], [3.611, 9.394, 7.582], [0.962, 7.053, 5.817], [7.734, 8.317, 19.081], [10.308, 8.157, 9.788], [7.831, 7.386, 9.853], [1.082, 10.396, 9.464], [6.138, 4.518, 10.394], [8.278, 0.429, 10.95], [3.811, 7.622, 10.633], [8.875, 8.168, 7.53], [4.966, 9.235, 8.473], [0.256, 5.11, 7.849], [1.757, 1.722, 12.231], [0.84, 6.286, 13.4], [3.306, 9.262, 5.983], [1.059, 9.031, 10.346], [4.873, 0.926, 11.942], [8.444, 2.309, 6.036], [2.499, 6.667, 24.803], [9.184, 2.139, 16.445], [2.495, 1.418, 24.805], [7.746, 0.359, 19.419], [5.996, 9.107, 24.861], [0.738, 0.327, 19.323], [4.244, 1.457, 22.851], [2.43, 8.088, 20.859], [9.497, 5.296, 23.331], [4.247, 2.711, 24.435], [0.748, 7.959, 24.433], [9.508, 4.304, 19.447], [7.746, 7.96, 24.433], [9.44, 2.894, 20.937], [0.77, 6.869, 20.66], [9.491, 0.319, 21.209], [7.746, 1.46, 22.85], [0.747, 2.709, 24.434], [0.749, 1.784, 20.706], [2.497, 9.108, 24.865], [2.062, 5.308, 13.833], [0.748, 4.181, 23.045], [0.743, 1.459, 22.849], [2.497, 3.859, 24.863], [9.495, 6.664, 24.803], [7.744, 6.71, 22.848], [6.251, 10.111, 17.541], [2.53, 9.603, 19.495], [5.995, 6.666, 24.803], [9.497, 3.855, 24.856], [2.525, 0.303, 21.186], [2.499, 0.046, 23.336], [9.504, 9.571, 19.518], [5.996, 1.418, 24.805], [5.996, 5.296, 23.332], [3.774, 1.522, 14.476], [9.494, 5.508, 21.171], [7.752, 6.912, 20.679], [4.218, 1.781, 20.678], [7.746, 9.433, 23.045], [5.997, 0.046, 23.335], [9.497, 9.104, 24.856], [5.997, 3.858, 24.86], [7.73, 1.759, 20.827], [4.244, 6.708, 22.846], [0.583, 10.21, 14.885], [4.208, 0.388, 19.2], [2.481, 5.618, 21.156], [9.528, 8.029, 20.879], [4.246, 4.181, 23.046], [4.246, 7.958, 24.433], [0.744, 8.335, 18.927], [9.232, 10.191, 17.505], [7.747, 2.711, 24.434], [5.937, 9.53, 19.545], [7.71, 1.204, 17.493], [4.247, 9.431, 23.046], [4.491, 2.999, 18.991], [5.97, 4.296, 19.546], [4.216, 6.919, 20.68], [9.498, 0.046, 23.333], [0.75, 9.432, 23.047], [2.497, 5.296, 23.333], [7.746, 4.182, 23.044], [5.948, 0.318, 21.188], [7.739, 5.448, 19.212], [7.667, 2.852, 18.869], [4.246, 8.402, 19.179], [0.523, 5.606, 19.096], [9.497, 1.414, 24.806], [0.746, 6.707, 22.849], [4.356, 9.286, 14.43], [6.326, 1.764, 16.06], [4.483, 5.63, 19.17], [6.499, 8.409, 13.335], [2.65, 7.048, 16.347], [2.827, 3.204, 13.678], [7.317, 6.928, 14.929], [6.411, 6.442, 11.959], [3.561, 6.989, 14.357], [7.645, 9.962, 14.798], [6.022, 8.019, 20.953], [6.029, 5.522, 21.213], [6.032, 2.883, 21.028], [2.525, 4.34, 19.178], [7.647, 8.562, 16.722], [0.611, 1.18, 17.135], [4.736, 4.415, 12.816], [9.868, 5.792, 13.991], [1.28, 7.735, 13.945], [4.361, 0.596, 16.832], [8.859, 5.059, 16.136], [8.079, 2.539, 13.686], [9.622, 3.416, 14.876], [0.486, 2.928, 18.893], [6.598, 1.191, 14.045], [9.805, 9.38, 13.641], [2.473, 2.798, 20.809], [3.124, 10.212, 13.095], [2.344, 10.009, 17.331], [1.206, 2.88, 15.095], [1.192, 8.28, 16.622]]}, "structure_after_r2SCAN": {"cell_angstrom": [10.5, 10.5, 30.0], "elements": "O O O O Si O O Si O O O Si O O Si O O Si O O O O O O O O O O Si O Si O Si O O Si O Si O O O O Si O Si O O Si O O Si Si Si O O Si O O O O O Si Si O Si Si O Si Si Si O O O O O O O O O O Hf Hf Hf Hf Hf O Hf O O Hf Hf O O O O O O O O Hf O O O Hf Hf O Hf O O Hf Hf O Hf O O Hf O O O O O O Hf O O Hf Hf Hf O O Hf Hf Hf O Hf O O O O O O O O O O O Ca O Ce O O Ca O O O O Ca Ca Ca O O O Ca O O Ce O Ce Ce O Ce O O Ce", "tags": "010000101011000010001100101101100111011101101010101010001111111000110110212121212221211122121222221122121221111222212111122112112111222211111221111111111111111111111111111111", "positions_angstrom": [[1.927, 1.31, 7.531], [0.81, 9.372, 11.911], [3.949, 4.829, 5.76], [0.362, 1.265, 5.41], [1.901, 1.433, 5.898], [4.692, 8.739, 5.276], [4.006, 6.087, 11.034], [2.369, 4.428, 5.89], [8.815, 5.42, 11.325], [0.579, 6.617, 7.334], [2.393, 8.164, 10.188], [5.321, 5.268, 11.574], [9.398, 4.539, 7.111], [5.057, 4.369, 7.961], [8.849, 8.543, 5.956], [2.846, 0.21, 5.384], [9.668, 1.228, 11.256], [0.757, 1.27, 8.648], [10.086, 7.746, 5.235], [2.122, 8.178, 5.755], [7.137, 1.542, 10.393], [9.693, 7.926, 15.595], [7.41, 8.107, 5.323], [7.438, 3.297, 8.336], [4.989, 2.434, 9.496], [5.612, 6.641, 6.57], [4.84, 7.906, 9.391], [4.25, 8.514, 12.003], [5.364, 5.053, 6.53], [0.846, 6.208, 11.714], [0.482, 2.181, 11.241], [6.166, 9.104, 7.394], [8.04, 3.655, 6.859], [0.166, 3.7, 11.807], [0.113, 5.072, 9.441], [8.863, 8.413, 9.129], [9.86, 1.13, 7.843], [8.951, 6.538, 15.13], [8.537, 7.876, 12.374], [0.829, 2.479, 9.684], [2.357, 2.89, 5.337], [8.478, 9.924, 9.595], [7.945, 6.78, 11.365], [6.804, 4.389, 6.049], [10.363, 5.127, 11.016], [1.598, 4.3, 7.346], [7.722, 10.341, 12.161], [5.981, 8.136, 6.086], [5.206, 10.404, 9.528], [1.528, 5.65, 5.135], [5.518, 1.214, 10.404], [9.491, 1.085, 6.256], [5.982, 3.634, 9.049], [8.904, 10.156, 5.804], [3.611, 9.394, 7.582], [0.962, 7.053, 5.817], [7.729, 8.703, 18.784], [10.334, 8.115, 9.729], [7.843, 7.362, 9.841], [1.063, 10.41, 9.498], [6.146, 4.536, 10.381], [8.279, 0.484, 10.8], [3.865, 7.68, 10.671], [8.875, 8.168, 7.53], [4.966, 9.235, 8.473], [0.256, 5.11, 7.849], [1.712, 1.64, 12.118], [1.089, 6.316, 13.323], [3.306, 9.262, 5.983], [1.029, 9.019, 10.342], [4.998, 1.143, 11.92], [8.444, 2.309, 6.036], [2.471, 7.09, 24.374], [9.132, 2.237, 15.907], [2.467, 1.841, 24.377], [7.698, 0.741, 19.051], [5.969, 9.53, 24.433], [0.734, 0.708, 18.909], [4.216, 1.88, 22.423], [2.416, 8.492, 20.501], [9.47, 5.719, 22.903], [4.219, 3.133, 24.007], [0.72, 8.382, 24.005], [9.494, 4.722, 18.892], [7.718, 8.383, 24.004], [9.409, 3.337, 20.423], [0.734, 7.239, 20.296], [9.472, 0.78, 20.79], [7.718, 1.883, 22.422], [0.719, 3.132, 24.006], [0.721, 2.227, 20.256], [2.47, 9.531, 24.436], [2.14, 5.158, 13.756], [0.721, 4.604, 22.617], [0.715, 1.882, 22.421], [2.47, 4.282, 24.434], [9.468, 7.087, 24.375], [7.716, 7.132, 22.42], [6.289, 10.359, 17.175], [2.508, 9.991, 19.169], [5.967, 7.089, 24.375], [9.469, 4.278, 24.428], [2.508, 0.756, 20.768], [2.472, 0.469, 22.908], [9.461, 9.969, 19.223], [5.969, 1.84, 24.377], [5.969, 5.719, 22.904], [3.646, 1.308, 14.317], [9.497, 5.912, 20.687], [7.731, 7.275, 20.298], [4.185, 2.204, 20.23], [7.719, 9.856, 22.617], [5.969, 0.469, 22.907], [9.47, 9.527, 24.428], [5.97, 4.281, 24.432], [7.71, 2.207, 20.413], [4.217, 7.13, 22.418], [0.799, 10.209, 14.512], [4.163, 0.765, 18.751], [2.446, 6.016, 20.679], [9.492, 8.447, 20.566], [4.219, 4.604, 22.617], [4.219, 8.381, 24.005], [0.673, 8.711, 18.682], [9.183, 10.487, 17.169], [7.72, 3.133, 24.005], [5.909, 9.91, 19.223], [7.657, 1.472, 17.117], [4.219, 9.854, 22.618], [4.472, 3.414, 18.558], [5.952, 4.699, 19.095], [4.197, 7.293, 20.268], [9.471, 0.469, 22.905], [0.723, 9.855, 22.618], [2.47, 5.718, 22.904], [7.719, 4.605, 22.616], [5.893, 0.749, 20.768], [7.714, 5.854, 18.749], [7.634, 3.205, 18.349], [4.219, 8.779, 18.775], [0.478, 6.104, 18.556], [9.47, 1.837, 24.378], [0.718, 7.13, 22.42], [4.228, 9.013, 14.589], [6.244, 1.96, 15.618], [4.51, 6.052, 18.716], [6.356, 8.528, 13.241], [2.596, 6.596, 16.47], [2.875, 3.027, 13.48], [7.44, 7.007, 14.84], [6.44, 6.448, 11.978], [3.757, 6.664, 14.665], [7.703, 10.08, 14.579], [5.986, 8.419, 20.581], [6.01, 5.927, 20.772], [6.015, 3.303, 20.582], [2.523, 4.779, 18.618], [7.681, 8.754, 16.549], [0.608, 1.271, 16.709], [4.842, 4.347, 12.809], [10.058, 6.034, 13.914], [1.763, 7.669, 13.886], [4.316, 0.388, 16.401], [9.117, 5.224, 16.065], [8.167, 2.802, 13.321], [9.727, 3.62, 14.573], [0.432, 3.324, 18.368], [6.609, 1.537, 13.654], [9.576, 9.512, 13.592], [2.43, 3.228, 20.296], [2.766, 9.832, 13.338], [2.272, 9.981, 16.972], [1.222, 2.8, 14.831], [1.276, 8.042, 16.682]]}, "run_times": ["melt and quench of 2 cells with the learned potential PET-MAD, 64 runs (174 atoms): 2,897 to 6,172 s each on 4 vCPUs (AMD EPYC, Intel Xeon).", "r²SCAN relaxation, 128 runs (174 atoms): 492 to 6,508 s each on 16 vCPUs (AMD EPYC, Intel Xeon).", "HSE06 single point, 3 runs (174 atoms): 1,021 to 1,399 s each on 16 vCPUs (Intel Xeon)."]}